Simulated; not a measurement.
{"formula": "Mg4GeSe6", "space_group": "Cc", "property": "orbital make-up of the electronic states", "method": {"name": "r²SCAN+rVV10, with Löwdin's projections of the states", "program": "our DFT code", "known_error": "In our tests on 61 crystals, our DFT code and VASP agreed within 0.05 eV on a centre and 1 point on a share nine times in ten, but another choice of orbitals often changes a share by 10 to 60% of itself, and typically moves a centre by 0.1 eV, or by 0.3 for an early metal's d and 0.7 for a metal's p."}, "notes": ["Our DFT code projects the states on free atoms' orbitals, made orthogonal by Löwdin's method, and our own script averages over energy, so counts and shares are approximate.", "A shell's centre is the mean energy of the middle 80% of its filled states, over all its element's atoms, and its marks are the means around their 10% and 90% points. Its count includes its share of the bonds, so a formally empty shell has one too.", "Energies are from the valence-band top, and states are counted down to −17 eV. A shell may have gaps between its marks, so its centre is a mean and needn't be a level. Weight in a distant band can pull a mark far out, and the centre too.", "The shares of the highest filled and the lowest empty state are means over any states that are degenerate with them. Those within 0.3 eV can differ, since a flatter band nearby can outweigh that state.", "The rest of the states lies in shells that aren't named, such as most elements' outer s, or in no orbital, as between the atoms. Most metals' empty p shells aren't projected on, so their neighbours' counts and shares take in part of that weight.", "These states are calculated without spin–orbit coupling, which would split Se 4p.", "The remaining notes are on the crystal's structure and ground state.", "The gap in r²SCAN+rVV10 is typically 20 to 30% too narrow, by our tests."], "values": {"filled_shells": {"Ge 4s": {"electrons_per_atom": 1.2, "centre_eV": -9.6, "lower_mark_eV": -13.8, "upper_mark_eV": -6.6}, "Ge 4p": {"electrons_per_atom": 2.4, "centre_eV": null, "lower_mark_eV": null, "upper_mark_eV": -2.1}, "Se 4p": {"electrons_per_atom": 5.1, "centre_eV": -2.03, "lower_mark_eV": -4.1, "upper_mark_eV": -0.7}}, "shares_within_0.3_eV_of_the_valence_band_top_percent": {"Se 4p": 96, "Ge 4p": 1, "the rest": 3}, "shares_within_0.3_eV_of_the_conduction_band_bottom_percent": {"Se 4p": 47, "Ge 4s": 34, "Ge 4p": 2, "the rest": 17}, "shares_of_the_highest_filled_state_percent": {"Se 4p": 96, "Ge 4p": 1, "the rest": 3}, "shares_of_the_lowest_empty_state_percent": {"Se 4p": 48, "Ge 4s": 36, "the rest": 15}}, "structure": {"cell": {"a": 12.743, "b": 7.24, "c": 12.753, "beta": 110.14}, "sites": [["Mg", "4a", 0, 0.0903, 0], ["Mg", "4a", 0.135, 0.3245, 0.3515], ["Mg", "4a", 0.3235, 0.3864, 0.6931], ["Mg", "4a", 0.3465, 0.1138, 0.0046], ["Ge", "4a", 0.0702, 0.2198, 0.752], ["Se", "4a", 0.1197, 0.4801, 0.6715], ["Se", "4a", 0.1408, 0.0483, 0.2045], ["Se", "4a", 0.147, 0.2813, 0.9437], ["Se", "4a", 0.3234, 0.2403, 0.5078], ["Se", "4a", 0.3768, 0.2638, 0.1991], ["Se", "4a", 0.4527, 0.2785, 0.889]], "relaxed_in": "r²SCAN+rVV10", "starting_structure": "a calculated one from the Alexandria database"}, "ground_state": {"method": "r²SCAN+rVV10", "program": "our DFT code", "energy_above_hull_meV_per_atom": 49, "magnetic_order": "none"}, "notes_on_the_results": {"notes": ["Part of Ge 4p lies far down, among the s bands, which pull its lower mark down to −12.4 eV, and can pull its centre too, which comes out at −5.70 eV, so neither is given as a value."]}, "run_times": {"this_property": ["Our DFT code, r²SCAN+rVV10 single point with density of states (22 atoms, 5×5×5 k-mesh, 10×10×10 k-mesh for the density of states): 5.2 min on 16 vCPUs (AMD EPYC)."]}}